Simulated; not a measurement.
{"formula": "SrRhTeO6", "space_group": "P-31c", "property": "phonon spectrum", "method": {"name": "harmonic phonons by finite displacements in r²SCAN", "program": "The DFT code for the forces and phonopy 4.13 for the interpolation, with our own scripts for the force constants and sums", "known_error": "In our tests of r²SCAN on magnetic insulators, mostly with a U, the highest optical frequency at Γ, without any longitudinal shift, was typically 1% from the measured one and at worst 35% (17 crystals), and the entropy, which lacks the spins' part, up to 22% too low (4)."}, "notes": ["The force constants are from frozen waves at 6 distinct wavevectors, on a superlattice that is at least 10 Å across.", "Its magnetic state has less symmetry than its space group, as has any distortion that comes with it, which can split modes, and where it makes two kinds of one named point, the softer is listed.", "The LO–TO splitting is from Born charges and ε∞ found by perturbation theory with PBEsol+U, on the crystal as relaxed in PBEsol+U, with a U of 3.5 eV on Rh, so the longitudinal modes and the highest frequency are less sure than the rest.", "The sums over the modes are given whether or not the crystal survives to each temperature, and leave out anharmonicity, thermal expansion and the spins' part.", "An instability between the calculated wavevectors could be missed, as could a weak one to a uniform strain.", "The Debye temperature is that of a Debye spectrum with the same mean frequency, and can lie far from the usual one, which rests on the sound waves.", "The dispersion's lines are in the reciprocal axes of the conventional cell, and run from Γ up to the wave that doubles the primitive cell. A point with * is interpolated, which is least sure for the lowest branches, and can make a real mode imaginary. At ζ = 0 the longitudinal modes have their shift for that direction. The moments make some equivalent directions unlike. Each line is only one of those, and its indices don't say which.", "The values leave out spin–orbit coupling.", "The remaining notes are on the crystal's structure and ground state.", "The magnetic orders were compared without spin–orbit coupling, which is strong on Rh, and can change which is lowest.", "r²SCAN can choose the wrong magnetic order, or give one to a crystal that really has none."], "caution": "The crystal's structure or ground state is in some doubt; see the notes after the results.", "values": {"has_imaginary_modes": false, "highest_frequency_cm-1": 700, "optical_frequencies_at_gamma_cm-1": [63, 64, 96, 107, 110, 123, 128, 141, 184, 187, 188, 200, 210, 212, 222, 250, 255, 281, 285, 291, 294, 316, 319, 324, 326, 327, 333, 457, 463, 476, 477, 506, 511, 545, 546, 547, 548, 559, 567, 587, 594, 610, 612, 636, 662, 668, 672, 676, 677, 681, 700], "frequencies_at_zone_boundary_cm-1": {"A": [40, 40, 42, 42, 65, 65, 116, 116, 121, 121, 181, 181, 190, 190, 205, 205, 216, 216, 256, 256, 286, 286, 290, 290, 317, 317, 325, 325, 330, 330, 461, 461, 476, 476, 509, 509, 545, 545, 548, 548, 564, 564, 590, 590, 611, 611, 665, 665, 674, 674, 679, 679, 697, 697], "M": [56, 63, 72, 84, 107, 110, 119, 127, 127, 131, 137, 148, 189, 192, 197, 205, 210, 217, 242, 243, 247, 256, 280, 287, 290, 292, 325, 326, 347, 353, 484, 485, 505, 506, 508, 509, 537, 547, 550, 556, 585, 589, 591, 603, 613, 626, 632, 633, 663, 664, 669, 677, 684, 697], "L": [65, 65, 81, 81, 97, 97, 125, 125, 133, 133, 139, 139, 189, 189, 202, 202, 216, 216, 242, 242, 252, 252, 284, 284, 291, 291, 326, 326, 350, 350, 484, 484, 506, 506, 508, 508, 542, 542, 554, 554, 586, 586, 597, 597, 618, 618, 635, 635, 663, 663, 672, 672, 692, 692]}, "dispersion_cm-1": {"(ζ, 0, 0)": {"ζ = 0": [0, 0, 0, 63, 64, 96, 107, 110, 128, 137, 141, 184, 187, 188, 200, 212, 212, 222, 250, 255, 281, 285, 291, 294, 319, 324, 324, 325, 333, 335, 457, 463, 477, 506, 511, 522, 545, 546, 548, 549, 567, 587, 594, 598, 612, 631, 636, 662, 668, 673, 676, 681, 691, 700], "ζ = 1/4*": [39, 58, 62, 77, 97, 109, 110, 118, 119, 133, 139, 165, 167, 170, 205, 209, 212, 212, 243, 249, 282, 289, 289, 292, 294, 299, 325, 326, 342, 347, 469, 473, 501, 505, 511, 515, 543, 548, 549, 552, 576, 589, 594, 598, 613, 629, 630, 657, 667, 669, 669, 681, 684, 694], "ζ = 1/2": [56, 63, 72, 84, 107, 110, 119, 127, 127, 131, 137, 148, 189, 192, 197, 205, 210, 217, 242, 243, 247, 256, 280, 287, 290, 292, 325, 326, 347, 353, 484, 485, 505, 506, 508, 509, 537, 547, 550, 556, 585, 589, 591, 603, 613, 626, 632, 633, 663, 664, 669, 677, 684, 697]}, "(ζ, ζ, 0)": {"ζ = 0": [0, 0, 0, 63, 64, 96, 107, 110, 127, 136, 141, 184, 188, 190, 200, 212, 212, 222, 250, 255, 281, 289, 291, 294, 319, 322, 325, 325, 333, 334, 462, 463, 477, 505, 511, 526, 545, 546, 548, 549, 567, 586, 594, 598, 612, 626, 637, 663, 668, 673, 676, 681, 688, 700], "ζ = 1/3*": [88, 90, 91, 100, 113, 116, 117, 122, 124, 125, 140, 141, 186, 186, 198, 200, 219, 220, 230, 239, 252, 259, 289, 292, 301, 303, 324, 324, 355, 359, 477, 477, 490, 491, 515, 518, 532, 533, 571, 574, 588, 588, 600, 603, 613, 620, 624, 626, 660, 662, 673, 673, 689, 690], "ζ = 1/2": [56, 69, 77, 88, 108, 112, 117, 123, 124, 132, 140, 150, 185, 186, 218, 223, 226, 229, 240, 244, 252, 255, 271, 279, 294, 297, 341, 343, 354, 359, 474, 478, 480, 485, 510, 519, 550, 553, 569, 569, 586, 592, 593, 609, 612, 615, 627, 631, 658, 662, 668, 679, 681, 691]}, "(0, 0, ζ)": {"ζ = 0": [0, 0, 0, 63, 64, 96, 107, 110, 123, 128, 178, 184, 188, 188, 200, 210, 212, 222, 255, 259, 281, 286, 291, 294, 316, 319, 324, 325, 327, 333, 457, 463, 476, 477, 510, 511, 545, 546, 547, 548, 559, 567, 587, 594, 610, 612, 662, 668, 672, 676, 677, 681, 691, 700], "ζ = 1/4*": [21, 22, 34, 56, 57, 87, 110, 114, 122, 126, 179, 183, 189, 189, 201, 210, 212, 220, 255, 258, 283, 286, 291, 293, 316, 318, 324, 325, 328, 332, 458, 462, 476, 477, 509, 510, 545, 546, 547, 548, 561, 566, 588, 593, 610, 612, 663, 667, 673, 675, 677, 680, 693, 700], "ζ = 1/2": [40, 40, 42, 42, 65, 65, 116, 116, 121, 121, 181, 181, 190, 190, 205, 205, 216, 216, 256, 256, 286, 286, 290, 290, 317, 317, 325, 325, 330, 330, 461, 461, 476, 476, 509, 509, 545, 545, 548, 548, 564, 564, 590, 590, 611, 611, 665, 665, 674, 674, 679, 679, 697, 697]}}, "density_of_states": {"bin_width_cm-1": 40, "percent_of_modes": [0, 5, 9, 8, 5, 8, 7, 7, 7, 0, 0, 3, 7, 5, 9, 7, 9, 4]}, "mean_frequency_cm-1": 373, "mean_frequency_by_element_cm-1": {"Sr": 126, "Rh": 266, "Te": 242, "O": 454}, "debye_temperature_of_the_mean_frequency_K": 716, "widest_gap_cm-1": 97, "branch_groups": [{"branches": 30, "range_cm-1": [0, 360], "kinetic_energy_percent": {"O": 46, "Sr": 20, "Te": 17, "Rh": 16}}, {"branches": 24, "range_cm-1": [457, 700], "kinetic_energy_percent": {"O": 92}}], "zero_point_energy_meV_per_atom": 69.4, "vibrational_free_energy_meV_per_atom": {"50 K": 69, "100 K": 67, "200 K": 58, "298 K": 42, "600 K": -44, "1000 K": -212}, "vibrational_entropy_J_per_K_mol_atoms": {"50 K": 1.5, "100 K": 5.1, "200 K": 12.7, "298 K": 19.3, "600 K": 34.1, "1000 K": 46.2}, "isochoric_heat_capacity_J_per_K_mol_atoms": {"50 K": 3.1, "100 K": 7.7, "200 K": 14.5, "298 K": 18.6, "600 K": 22.9, "1000 K": 24.2}, "isochoric_specific_heat_at_298_K_J_per_g_K": 0.404, "mean_on_site_force_constant_N_per_m": {"Sr": 95, "Rh": 586, "Te": 657, "O": 226}, "rms_displacement_along_one_axis_at_298_K_Å": {"Sr": 0.088, "Rh": 0.067, "Te": 0.067, "O": 0.091}, "rms_displacement_along_one_axis_at_0_K_Å": {"Sr": 0.041, "Rh": 0.031, "Te": 0.03, "O": 0.057}, "rms_displacement_by_axis_at_298_K_Å": {"Sr": {"c": 0.077, "perpendicular to c": 0.093}, "Rh": {"c": 0.077, "perpendicular to c": 0.06}, "Te": {"c": 0.077, "perpendicular to c": 0.061}, "O": {"c": 0.096, "perpendicular to c": 0.088}}}, "structure": {"cell": {"a": 5.209, "c": 10.8}, "sites": [["Sr", "2b", 0, 0, 0], ["Rh", "2c", "1/3", "2/3", 0.25], ["Te", "2d", "2/3", "1/3", 0.25], ["O", "12i", 0.0073, 0.3778, 0.6494]], "relaxed_in": "r²SCAN", "starting_structure": "a calculated one from the Alexandria database"}, "ground_state": {"method": "r²SCAN", "program": "dft", "energy_above_hull_meV_per_atom": 9, "magnetic_order": "ferromagnetic", "kind_of_order_is_decided_in_this_method": false}, "notes_on_the_results": {"notes": ["The optical frequencies at Γ are without the shift of the longitudinal modes, which takes none above the highest.", "The zone's boundary is listed only where a wave doubles the cell. The softest mode there has 33% of its kinetic energy on Te, 27% on Rh, 24% on O and 16% on Sr, and moves the atoms mostly perpendicular to c.", "The forces are those of its calculated ferromagnetic order at 0 K.", "The remaining notes are on the crystal's structure and ground state.", "The magnetic order is undecided, since the lowest states are too close to rank with confidence.", "The gap depends on the order: in r²SCAN and on the same k-points, another state, with opposed spins and no net moment, has a gap that is 0.10 eV wider.", "A distortion to a lower symmetry strains the crystal by up to 1.5% and shifts atoms by up to 0.04 Å, which is averaged out in the structure that is given.", "Without a U, the gap in r²SCAN of a compound with moments on an open d shell can be several times too narrow."]}, "run_times": {"this_property": ["r²SCAN single point, 134 runs (spin-polarised): from 28 s (18 atoms, 240 k-points) to 2.4 min (36 atoms, 120 k-points) on 16 vCPUs (AMD EPYC), summing to 3.8 h.", "PBEsol+U single point, 4 runs (18 atoms, spin-polarised): from 12 s (24 k-points, light settings) to 22 s (42 k-points) on 4 vCPUs (AMD EPYC), summing to 68 s.", "PBEsol+U single point (18 atoms, 192 k-points, spin-polarised): 17 s on 16 vCPUs (AMD EPYC).", "PBEsol+U search for the lowest filling of the orbitals, 2 runs (18 atoms, 12 k-points, spin-polarised, light settings): 11 to 86 s each on 4 vCPUs (AMD EPYC).", "PBEsol+U relaxation, 2 runs (18 atoms, spin-polarised): 14 s (147 k-points, 2 steps) and 27 s (75 k-points, 10 steps) on 16 vCPUs (AMD EPYC).", "PBEsol+U single point with band energies, 2 runs (18 atoms, 147 k-points, spin-polarised): 14 s (bands at 10 k-points) and 29 s (bands at 153 k-points) on 16 vCPUs (AMD EPYC).", "PBEsol+U DFPT permittivity and Born charges with their ground state (18 atoms, 147 k-points, further k-points of its own for the field's response, spin-polarised): 2.0 min on 16 vCPUs (AMD EPYC).", "phonopy, phonon spectrum and thermal properties from given force constants (18 atoms): 5 s on 4 vCPUs (AMD EPYC).", "phonopy, phonon density of states from given force constants (18 atoms): 3 s on 4 vCPUs (AMD EPYC).", "phonopy, phonon dispersion from given force constants (18 atoms): 2 s on 4 vCPUs (AMD EPYC).", "Together these used 61 vCPU-hours."]}}